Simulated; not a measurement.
{"formula": "AlHSe", "space_group": "Pnnm", "property": "orbital make-up of the electronic states", "method": {"name": "r²SCAN+rVV10, with Löwdin's projections of the states", "program": "our DFT code", "known_error": "In our tests on 61 crystals, our DFT code and VASP agreed within 0.05 eV on a centre and 1 point on a share nine times in ten, but another choice of orbitals often changes a share by 10 to 60% of itself, and typically moves a centre by 0.1 eV, or by 0.3 for an early metal's d and 0.7 for a metal's p."}, "notes": ["Our DFT code projects the states on free atoms' orbitals, made orthogonal by Löwdin's method, and our own script averages over energy, so counts and shares are approximate.", "A shell's centre is the mean energy of the middle 80% of its filled states, over all its element's atoms, and its marks are the means around their 10% and 90% points. Its count includes its share of the bonds, so a formally empty shell has one too.", "Energies are from the valence-band top, and states are counted down to −12 eV, or −17 for Al 3p and Se 4p. A shell may have gaps between its marks, so its centre is a mean and needn't be a level. Weight in a distant band can pull a mark far out, and the centre too.", "The shares of the highest filled and the lowest empty state are means over any states that are degenerate with them. Those within 0.3 eV can differ, since a flatter band nearby can outweigh that state.", "The rest of the states lies in shells that aren't named, such as most elements' outer s, or in no orbital, as between the atoms.", "These states are calculated without spin–orbit coupling, which would split Se 4p.", "The remaining notes are on the crystal's structure and ground state.", "The gap in r²SCAN+rVV10 is typically 20 to 30% too narrow, by our tests."], "structure": {"cell": {"a": 4.972, "b": 11.908, "c": 3.808}, "sites": [["Al", "4g", 0.0135, 0.1612, 0], ["H", "4g", 0.2267, 0.0634, 0], ["Se", "4g", 0.2108, 0.3488, 0]], "relaxed_in": "r²SCAN+rVV10", "starting_structure": "a calculated one, made by putting other elements into a structure from the Materials Project or the Crystallography Open Database and relaxing it with the learned potential PET-OMat"}, "values": {"filled_shells": {"Al 3p": {"electrons_per_atom": 1.6, "centre_eV": null, "lower_mark_eV": null, "upper_mark_eV": -1.1}, "H 1s": {"electrons_per_atom": 1.2, "centre_eV": -2.2, "lower_mark_eV": -5.0, "upper_mark_eV": -0.6}, "Se 4p": {"electrons_per_atom": 4.6, "centre_eV": -2.09, "lower_mark_eV": -4.8, "upper_mark_eV": -0.6}}, "shares_within_0.3_eV_of_the_valence_band_top_percent": {"Se 4p": 66, "H 1s": 22, "Al 3p": 8, "the rest": 5}, "shares_within_0.3_eV_of_the_conduction_band_bottom_percent": {"Al 3p": 60, "Se 4p": 10, "H 1s": 2, "the rest": 28}, "shares_of_the_highest_filled_state_percent": {"Se 4p": 70, "H 1s": 20, "Al 3p": 5, "the rest": 5}, "shares_of_the_lowest_empty_state_percent": {"Al 3p": 60, "Se 4p": 11, "the rest": 29}}, "ground_state": {"method": "r²SCAN+rVV10", "program": "our DFT code", "energy_above_hull_meV_per_atom": 32, "magnetic_order": "none"}, "notes_on_the_results": {"notes": ["Part of Al 3p lies far down, among the s bands, which pull its lower mark down to −12.4 eV, and can pull its centre too, which comes out at −3.96 eV, so neither is given as a value."]}, "run_times": {"this_property": ["Our DFT code, r²SCAN+rVV10 single point with density of states (12 atoms, 105 k-points, 825-point k-mesh for the density of states): 23 s on 16 vCPUs (Intel Xeon)."]}}